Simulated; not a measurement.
{"formula": "Sr2Mg3Au4Al", "space_group": "P-4m2", "property": "Bader charges", "method": {"name": "r²SCAN, with Bader's analysis of the density", "program": "our DFT code", "known_error": "In our tests on over 100 crystals, our DFT code's and VASP's mean charges of an element differed by 0.01 e in the median, and by about 0.3 e at most, in perchlorates, where our DFT code's match a calculation with all the electrons."}, "notes": ["Sites are numbered by element in the order of the structure's list, and are given only where an element's atoms differ by 0.05 e or more.", "A Bader charge is not an oxidation state: in a salt it's usually smaller, and in an alloy it also counts how the atoms share the space.", "Our own script averages the atoms' charges, and gives any maximum of the density on a bond between two like atoms of a non-metal or metalloid to those atoms.", "Electrons between the atoms, as in an electride, count as an atom's unless the density has a maximum there.", "The values leave out spin–orbit coupling."], "values": {"mean_charges_e": {"Sr": 1.42, "Mg": 1.49, "Au": -2.15, "Al": 1.3}, "charges_of_unlike_sites_e": {"Au1": -1.65, "Au2": -1.71, "Au3": -2.62}, "mean_basin_volumes_Å3": {"Sr": 20.3, "Mg": 7.1, "Au": 39.2, "Al": 12.8}}, "structure": {"cell": {"a": 4.773, "c": 10.166}, "sites": [["Sr", "2g", 0, 0.5, 0.2581], ["Mg", "1a", 0, 0, 0], ["Mg", "2g", 0, 0.5, 0.6232], ["Au", "1c", 0.5, 0.5, 0.5], ["Au", "1d", 0, 0, 0.5], ["Au", "2g", 0, 0.5, 0.8841], ["Al", "1b", 0.5, 0.5, 0]], "relaxed_in": "r²SCAN", "starting_structure": "a calculated one from the Alexandria database"}, "ground_state": {"method": "r²SCAN", "program": "our DFT code", "energy_above_hull_meV_per_atom": 47, "magnetic_order": "none"}, "run_times": {"this_property": ["Our DFT code, r²SCAN single point with Bader charges (10 atoms, 384 k-points): 49 s on 4 vCPUs (Intel Xeon)."]}}